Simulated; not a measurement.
{"formula": "Rb3CrF6", "space_group": "Fm-3m", "property": "relaxed structure and formation energy", "method": {"name": "r²SCAN+U (U = 1 eV on Cr)", "program": "dft", "known_error": "On oxides and halides with a U in our tests, it missed measured formation enthalpies by 0.03 eV per atom and volumes by 1% on average. Its competing phases and elements may have used one too. Put on one zero, their energies agreed within 0.13 meV per atom in nine of ten, but about one magnetic run in fifty ended in another state."}, "notes": ["A learned potential took the relaxation's first steps, and DFT finished it. No distortion of lower symmetry was looked for, except any that an order of spins or orbitals brings, so the crystal may be unstable against one.", "The hull is built from a list of measured and predicted phases of these elements, in the same method. Most of those were relaxed by a learned potential and then loosely by DFT, which in a few left the potential's cell as it was.", "The energies of the metals with a U, and of O₂, F₂ and Cl₂, each have a shift that is fitted to measured formation enthalpies.", "In our tests on fluorides of Cr and Co, the method favoured the metal's higher valence by about 0.2 eV per metal atom, which bears on the energy above the hull.", "A label such as Rb1 counts that element's sites, in the structure's order.", "The formation energy is relative to bcc Rb, Cr's fitted energy and F₂'s fitted energy.", "The relaxed crystal is itself among the listed phases, one from the Materials Project.", "In our tests on five chlorides and bromides, the gap in r²SCAN with a U was up to 1.5 eV too narrow. We have tested no fluoride, whose gap may be several eV too narrow.", "r²SCAN+U can choose the wrong magnetic order, or give one to a crystal that really has none."], "caution": "Some of these results are doubtful; see the notes after them.", "structure": {"cell": {"a": 9.035}, "sites": [["Rb", "4a", 0, 0, 0], ["Rb", "8c", 0.25, 0.25, 0.25], ["Cr", "4b", 0.5, 0.5, 0.5], ["F", "24e", 0.2884, 0, 0]], "relaxed_in": "r²SCAN+U (U = 1 eV on Cr)", "before_relaxation": {"source": "a calculated one from the Materials Cloud three-dimensional crystals database, as copied in the data set Massive Atomic Diversity", "space_group": "Fm-3m", "cell": {"a": 9.003}, "sites": [["Rb", "4a", 0, 0, 0], ["Rb", "8c", 0.25, 0.25, 0.25], ["Cr", "4b", 0.5, 0.5, 0.5], ["F", "24e", 0.2882, 0, 0]]}}, "values": {"formation_energy_eV_per_atom": -3.087, "energy_above_hull_meV_per_atom": 13, "band_gap_eV": 4.3, "gap_is_direct": true, "least_direct_gap_eV": 4.3, "density_g_per_cm3": 3.8, "volume_Å3_per_atom": 18.44, "magnetic_order": "ferromagnetic", "kind_of_order_is_decided_in_this_method": false, "net_moment_μB_per_formula_unit": 3.0, "dimensions_of_bonding": 3, "is_polar": false, "nearest_neighbours_Å": {"Cr–F": 1.91, "Rb–F": 2.61}, "neighbours": {"Rb1": "6 F at 2.61 Å [RbF₆ octahedron]", "Rb2": "12 F at 3.21 Å [distorted RbF₁₂ cuboctahedron]", "Cr": "6 F at 1.91 Å [CrF₆ octahedron]", "F": "1 Cr at 1.91 Å and 5 Rb (1 at 2.61 and 4 at 3.21 Å)"}, "shortest_distances_of_other_pairs_Å": {"Rb–Rb": 3.91, "Rb–Cr": 3.91}, "lowest_mixture_of_other_formulas": [{"formula": "Rb2CrF5", "space_group": "Pnma", "share_of_atoms": 0.8, "formation_energy_eV_per_atom": -3.13, "structure_is_from": "the Materials Project"}, {"formula": "RbF", "space_group": "Fm-3m", "share_of_atoms": 0.2, "formation_energy_eV_per_atom": -2.881, "structure_is_from": "the Materials Project"}], "energy_above_that_mixture_meV_per_atom": -7}, "notes_on_the_results": {"notes": ["Another state ties with parallel spins, which are shown by convention.", "The lowest orders that were compared lie within 1 meV per magnetic atom of each other, so in this method the crystal would order only below about 10 K, if at all, unless other pairs of spins couple more strongly.", "The crystal lies 13 meV per atom above another structure of this formula, one built by analogy with a form of Na₃CrF₆, in space group P2_1/c. That structure has a formation energy of −3.101 eV per atom and 18.3 Å³ per atom, and is listed with 20 atoms in its primitive cell. On its own mesh of k-points, that structure's gap is 4.3 eV in r²SCAN+U (a full calculation may find another magnetic order, and a gap that differs by about 1 eV).", "The magnetic order is undecided, since the lowest states are too close to rank with confidence.", "Occupations of the d shells' natural orbitals, out of 1 for each spin, with U = 1 eV on Cr: Cr, majority 0.97 × 3, 0.24 × 2 and minority 0.20 × 2, 0.09 × 3.", "The band gap is direct, at X. Both edges of the gap belong to the majority spin."]}, "run_times": {"relaxation_and_ground_state": ["r²SCAN+U single point, 6 runs (spin-polarised): from 5 s (10 atoms, 3×3×3 k-mesh, light settings) to 13 s (20 atoms, 32 k-points, light settings) on 4 vCPUs (AMD EPYC), summing to 52 s.", "r²SCAN+U single point (20 atoms, 108 k-points, spin-polarised): 9 s on 16 vCPUs (AMD EPYC).", "r²SCAN+U relaxation (10 atoms, 4×4×4 k-mesh, spin-polarised, 5 steps): 12 s on 4 vCPUs (AMD EPYC).", "r²SCAN+U single point (10 atoms, 3×3×3 k-mesh, light settings): 3 s on 4 vCPUs (AMD EPYC).", "r²SCAN+U single point with band energies, 3 runs (10 atoms, 6×6×6 k-mesh, spin-polarised): from 11 s (bands at 15 k-points) to 15 s (bands at 32 k-points) on 4 vCPUs (AMD EPYC), summing to 39 s.", "Together these used 9.5 vCPU-minutes."]}}